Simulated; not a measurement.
{"formula": "K3CdZn2F9", "space_group": "P-3m1", "property": "relaxed structure and formation energy", "method": {"name": "r²SCAN", "program": "dft", "known_error": "On oxides and halides in our tests, it missed measured formation enthalpies by 0.07 eV per atom and volumes by 1% on average. Its competing phases and elements may have used any of our builds. Put on one zero, their energies agreed within 0.13 meV per atom in nine of ten, but about one magnetic run in fifty ended in another state."}, "notes": ["A learned potential took the relaxation's first steps, and DFT finished it. No distortion of lower symmetry was looked for, except any that an order of spins or orbitals brings, so the crystal may be unstable against one.", "The hull is built from a list of measured and predicted phases of these elements, in the same method. Most of those were relaxed by a learned potential and then loosely by DFT, which in a few left the potential's cell as it was.", "A label such as K1 counts that element's sites, in the structure's order.", "The formation energy is relative to bcc K, hcp Cd, hcp Zn and F₂ molecules.", "Our list of phases has no other structure of this formula, so none was compared.", "The gap of a halide in r²SCAN is typically 25 to 35% too narrow, by our tests."], "structure": {"cell": {"a": 5.863, "c": 7.229}, "sites": [["K", "1a", 0, 0, 0], ["K", "2d", "1/3", "2/3", 0.3271], ["Cd", "1b", 0, 0, 0.5], ["Zn", "2d", "1/3", "2/3", 0.8439], ["F", "3e", 0.5, 0, 0], ["F", "6i", 0.1736, 0.8264, 0.6802]], "relaxed_in": "r²SCAN", "before_relaxation": {"source": "a calculated one from the Alexandria database", "space_group": "P-3m1", "cell": {"a": 5.98, "c": 7.369}, "sites": [["K", "1a", 0, 0, 0], ["K", "2d", "1/3", "2/3", 0.3264], ["Cd", "1b", 0, 0, 0.5], ["Zn", "2d", "1/3", "2/3", 0.843], ["F", "3e", 0.5, 0, 0], ["F", "6i", 0.1734, 0.8266, 0.6797]]}}, "values": {"formation_energy_eV_per_atom": -2.784, "energy_above_hull_meV_per_atom": 9, "cohesive_energy_eV_per_atom": 3.75, "band_gap_eV": 4.22, "gap_is_direct": false, "least_direct_gap_eV": 4.6, "density_g_per_cm3": 4.1, "volume_Å3_per_atom": 14.35, "magnetic_order": "none", "dimensions_of_bonding": 3, "is_polar": false, "nearest_neighbours_Å": {"Zn–F": 2.01, "Cd–F": 2.19, "K–F": 2.91}, "neighbours": {"K1": "12 F (6 at 2.91 and 6 at 2.93 Å) [KF₁₂ cuboctahedron]", "K2": "12 F (3 at 2.91, 6 at 2.93 and 3 at 3.02 Å) [KF₁₂ cuboctahedron]", "Cd": "6 F at 2.19 Å [CdF₆ octahedron]", "Zn": "6 F (3 at 2.01 and 3 at 2.03 Å) [ZnF₆ octahedron]", "F1": "2 Zn at 2.03 Å (180° apart) and 4 K (2 at 2.91 and 2 at 2.93 Å)", "F2": "1 Zn at 2.01 Å, 1 Cd at 2.19 Å (Zn–F–Cd 180°) and 4 K (1 at 2.91, 2 at 2.93 and 1 at 3.02 Å)"}, "shortest_distances_of_other_pairs_Å": {"K–Zn": 3.49, "K–Cd": 3.61}, "lowest_mixture_of_other_formulas": [{"formula": "KZnF3", "space_group": "Pm-3m", "share_of_atoms": 0.667, "formation_energy_eV_per_atom": -2.836, "structure_is_from": "the Materials Project"}, {"formula": "KCdF3", "space_group": "Pnma", "share_of_atoms": 0.333, "formation_energy_eV_per_atom": -2.707, "structure_is_from": "the Materials Project"}], "energy_above_that_mixture_meV_per_atom": 9}, "notes_on_the_results": {"notes": ["Through its 6 F, Cd shares corners with 6 Zn. Through its 6 F, Zn shares corners with 3 Cd and 3 Zn (Zn–F–Zn 180°). That count leaves out K.", "No moments survive from a start with parallel spins.", "The band gap is indirect, from A to Γ. The least direct gap lies at a point near k = (0.06, 0, 0.12). Here k is in the reciprocal axes of the conventional cell."]}, "run_times": {"relaxation_and_ground_state": ["The learned potential PET-MAD, first guess at the structure, which DFT may not use (15 atoms): 16 s on 4 vCPUs (Intel Xeon).", "r²SCAN single point, 2 runs (15 atoms): 17 s (4×4×4 k-mesh, spin-polarised) and 26 s (240 k-points) on 4 vCPUs (Intel Xeon).", "r²SCAN relaxation (15 atoms, 4×4×4 k-mesh, 4 steps): 25 s on 4 vCPUs (Intel Xeon).", "r²SCAN single point with band energies, 3 runs (15 atoms, 4×4×4 k-mesh): from 17 s (bands at 18 k-points) to 23 s (bands at 38 k-points) on 4 vCPUs (Intel Xeon), summing to 58 s.", "Together these used 9.5 vCPU-minutes."]}}